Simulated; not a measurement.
{"formula": "CaAuSn2", "space_group": "Cmcm", "property": "Bader charges", "method": {"name": "r²SCAN, with Bader's analysis of the density", "program": "our DFT code", "known_error": "In our tests on over 100 crystals, our DFT code's and VASP's mean charges of an element differed by 0.01 e in the median, and by about 0.3 e at most, in perchlorates, where our DFT code's match a calculation with all the electrons."}, "notes": ["A Bader charge is not an oxidation state: in a salt it's usually smaller, and in an alloy it also counts how the atoms share the space.", "Our own script averages the atoms' charges, and gives any maximum of the density on a bond between two like atoms of a non-metal or metalloid to those atoms.", "Electrons between the atoms, as in an electride, count as an atom's unless the density has a maximum there.", "The values leave out spin–orbit coupling.", "The remaining notes are on the crystal's structure and ground state.", "r²SCAN puts grey tin, the reference for Sn, about 0.1 eV per atom too far below white tin, the metal (against the real difference in Mehl et al., arXiv:2010.07168). So a metal's formation energy can be about 0.1 eV too high for each Sn atom, as our fit to measured intermetallics also finds, with a wide scatter. That changes its energy above the hull only where elemental Sn is a competing phase."], "values": {"mean_charges_e": {"Ca": 1.38, "Au": -1.14, "Sn": -0.12}, "mean_basin_volumes_Å3": {"Ca": 15.0, "Au": 27.7, "Sn": 28.2}}, "structure": {"cell": {"a": 4.509, "b": 11.703, "c": 7.514}, "sites": [["Ca", "4c", 0, 0.0817, 0.25], ["Au", "4c", 0, 0.8132, 0.25], ["Sn", "8f", 0, 0.3677, 0.0404]], "relaxed_in": "r²SCAN", "starting_structure": "a calculated one from the Alexandria database"}, "ground_state": {"method": "r²SCAN", "program": "our DFT code", "energy_above_hull_meV_per_atom": 111, "magnetic_order": "none"}, "run_times": {"this_property": ["Our DFT code, r²SCAN single point with Bader charges (8 atoms, 540 k-points): 27 s on 4 vCPUs (AMD EPYC)."]}}